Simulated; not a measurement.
{"reaction": "HfCp2(NEtMe)2 → HfCp2(NEtMe) + NEtMe", "what": "Loss of NEtMe from bis(cyclopentadienyl)bis(ethylmethylamido)hafnium as a radical, in the gas", "ligands": {"Cp": "cyclopentadienyl", "NEtMe": "ethylmethylamido"}, "about": "Each species is calculated as one uncharged molecule in vacuum, in its lowest form found, whatever its form in a real solid, liquid or vapour. Molecules are chosen to fill series, and some have never been made.", "series": ["Loss of NEtMe from MCp2(NEtMe)2 as a radical, in the gas", "Loss of X from HfCp2X2 as a radical, in the gas", "Loss of NEtMe from Hf(NEtMe)ₙCp₄₋ₙ as a radical, in the gas"], "method": {"program": "The DFT code, in Gaussian basis sets, with all electrons and scalar relativity (X2C).", "structures": "Shapes, conformers and spins were searched with the learned potential OrbMol-v2. The lowest few of each spin were then relaxed in PBE0-D3(BJ), which also gave the harmonic vibrations. That used x2c-TZVPPall on C and H, and the energies' basis on other atoms.", "energies": "Single points on those structures, each with a search for lower electronic states, in x2c-TZVPPall (quadruple zeta from K on) with added diffuse functions, and with no counterpoise correction. Open shells are unrestricted, and so is a singlet where that lowers it. Each species has the spin that is lowest in ωB97M-V, which is the main method. ωB97M(2) is a double hybrid. Its second-order term can fail badly for a partly filled d shell, above all in the first row.", "thermal_terms": "An ideal gas at 1 bar, of rigid rotors with PBE0-D3(BJ)'s unscaled harmonic vibrations. The entropy of modes under about 100 cm⁻¹ is damped by Grimme's formula. Only one conformer counts, so entropies and free energies of floppy molecules are rough. All the methods share these terms, and the spin–orbit shift.", "charges_and_bond_orders": "Intrinsic charges and spin populations come from the DFT code's own form of intrinsic atomic orbitals, and bond orders are Wiberg–Mayer indices in similar orbitals.", "spin_orbit_coupling": "Its shift is that of self-consistent two-component PBE0, in a triple-zeta basis with spin–orbit core potentials on heavy atoms. A light degenerate radical has its first-order lowering instead, and a free F, Cl or Br atom has its hydride's shift plus that lowering (an atom's from the DFT code's built-in PBE atom)."}, "check_against_measurements": "This reaction counts as unchecked, as the check had too few cases like it. On 30 measured transition metals' bond enthalpies (nearly all to F, Cl or methyl, and none of them to Zr or Hf), ωB97M-V is off by a mean of 18 kJ/mol (4.8%), and passes the marks that were set beforehand.", "check_of_the_search": "Of 139 random reactions that were searched again, with 2.5 times the effort and other random starts, 0 of 263 species and 2 of 32 saddles came out over 4 kJ/mol lower. The largest fall in a barrier was 41 kJ/mol (13%). The reaction enthalpies moved by a mean of 0.1 kJ/mol (0.04%). That leaves out 1 whose repeat hadn't ended.", "products_less_reactants": {"enthalpy_at_298_K_kJ_per_mol": {"ωB97M-V": 316.3, "PBE0-D3(BJ)": 296.2, "r²SCAN-D4": 288.4, "ωB97M(2)": 323.9}, "agreement": "The 4 values agree on its sign. They span 36 kJ/mol, or 11% of ωB97M-V's.", "its_parts_kJ_per_mol": {"ωB97M-V electronic energy": 328.5, "spin–orbit shift": 0.1, "PBE0-D3(BJ) zero-point energy": -14.7, "heating to 298 K": 2.4}, "PBE0-D3(BJ)_entropy_at_298_K_J_per_mol_K": 226, "ωB97M-V_Gibbs_energy_at_1_bar_kJ_per_mol": {"298 K": 249, "500 K": 204, "700 K": 160}, "D3(BJ)_dispersion's_part_of_PBE0's_value_kJ_per_mol": 37.8}, "the_broken_bond_in_PBE0-D3(BJ)": {"ligand": "NEtMe", "distances_Å": {"Hf–N": 2.077}, "bond_order": 0.93, "relaxed_force_constant_N_per_m": 250, "ligand's_intrinsic_charge_e": -0.32, "ligand's_Bader_charge_e": -0.6, "electronic_energy_to_part_the_unrelaxed_fragments_kJ_per_mol": 364, "their_relaxation_afterwards_kJ_per_mol": {"the rest": -46, "the ligand": -10}}, "ceilings_on_the_rate": {"method": "A rough ceiling, as no path was searched: the equilibrium constant, times the rate at which the two products would rejoin if every collision of hard spheres 5 Å across did so, and at most kT/h. A barrier to rejoining, a change of spin or the need to line up makes the real rate lower, perhaps by powers of ten. It's the forward rate alone, in the high-pressure limit, so a small molecule at a reactor's pressure can be far slower, and a surface far faster. The rates aren't checked against measurements, and an error of 10 kJ/mol changes one 8-fold at 300 °C. The methods share their entropies, whose error can be tenfold too, and isn't in the spread.", "200 °C": {"log10_of_the_rate_per_s": {"ωB97M-V": -13.4, "PBE0-D3(BJ)": -11.2, "r²SCAN-D4": -10.3, "ωB97M(2)": -14.3}, "spread_across_methods_in_powers_of_ten": 3.9, "in_ωB97M-V": {"set_by": "the products' parting", "ΔH_kJ_per_mol": 315, "log10_of_the_prefactor_of_exp(−ΔH/RT)_per_s": 21.3}}, "300 °C": {"log10_of_the_rate_per_s": {"ωB97M-V": -7.4, "PBE0-D3(BJ)": -5.6, "r²SCAN-D4": -4.9, "ωB97M(2)": -8.1}, "spread_across_methods_in_powers_of_ten": 3.2, "in_ωB97M-V": {"set_by": "the products' parting", "ΔH_kJ_per_mol": 314, "log10_of_the_prefactor_of_exp(−ΔH/RT)_per_s": 21.2}}, "400 °C": {"log10_of_the_rate_per_s": {"ωB97M-V": -3.2, "PBE0-D3(BJ)": -1.7, "r²SCAN-D4": -1.1, "ωB97M(2)": -3.8}, "spread_across_methods_in_powers_of_ten": 2.8, "in_ωB97M-V": {"set_by": "the products' parting", "ΔH_kJ_per_mol": 313, "log10_of_the_prefactor_of_exp(−ΔH/RT)_per_s": 21.1}}}, "species": [{"species": "HfCp2(NEtMe)2", "name": "bis(cyclopentadienyl)bis(ethylmethylamido)hafnium", "formula": "C16H26HfN2", "spin": "singlet", "starts_relaxed": {"by the learned potential": 68, "by DFT, until clearly higher": 2}, "in_PBE0-D3(BJ)": {"bonds_to_the_centre": [{"ligand": "Cp", "count": 2, "binds": "by 5 of its 5 possible donor atoms", "distances_Å": {"Hf–C": [2.521, 2.529, 2.541, 2.562, 2.572]}, "sum_of_those_bonds'_orders": 1.12, "ligand's_intrinsic_charge_e": -0.32}, {"ligand": "NEtMe", "count": 2, "distances_Å": {"Hf–N": 2.077}, "bond_order": 0.93, "relaxed_force_constant_N_per_m": 250, "ligand's_intrinsic_charge_e": -0.32}], "angles_degrees": {"Cp–Hf–Cp": [124], "Cp–Hf–N": [106, 111], "N–Hf–N": [95]}, "centre's_charge_e": {"intrinsic": 1.29, "Bader": 2.31}, "dipole_moment_D": 0.59, "highest_filled_level_eV": -5.26, "orbital_gap_eV": 4.93, "zero_point_energy_kJ_per_mol": 1024.4, "entropy_at_298_K_J_per_mol_K": 619, "strongest_harmonic_infrared_bands_[cm⁻¹,km/mol]": [[817, 191], [824, 179], [1018, 204], [2957, 188], [2979, 213]], "atoms_Å": "Hf 0.000 0.000 0.000; C 0.760 -2.327 0.789; C 1.505 -1.361 1.496; C 0.619 -0.675 2.357; C -0.671 -1.183 2.146; C -0.585 -2.204 1.167; H 1.148 -3.021 0.060; H 2.568 -1.192 1.419; H 0.886 0.124 3.029; H -1.572 -0.844 2.631; H -1.400 -2.802 0.793; C 1.816 -0.794 -1.641; C 0.559 -1.144 -2.177; C -0.112 0.050 -2.526; C 0.707 1.129 -2.163; C 1.901 0.605 -1.607; H 2.570 -1.479 -1.289; H 0.183 -2.145 -2.323; H -1.096 0.116 -2.959; H 0.463 2.174 -2.273; H 2.742 1.175 -1.244; C 2.560 2.715 1.446; C 1.338 2.895 0.553; N 0.303 1.909 0.760; C -0.523 2.278 1.890; H 3.292 3.510 1.280; H 3.045 1.757 1.241; H 2.287 2.730 2.502; H 0.920 3.898 0.726; H 1.662 2.886 -0.489; H -0.942 3.285 1.749; H -1.364 1.592 1.997; H 0.022 2.290 2.847; C -3.485 -1.574 -1.157; C -3.163 -0.684 0.038; N -2.057 0.221 -0.179; C -2.507 1.403 -0.883; H -4.354 -2.206 -0.957; H -3.703 -0.981 -2.047; H -2.636 -2.222 -1.389; H -2.965 -1.317 0.904; H -4.060 -0.101 0.294; H -3.331 1.886 -0.338; H -1.703 2.135 -0.965; H -2.875 1.196 -1.900"}}, {"species": "HfCp2(NEtMe)", "name": "bis(cyclopentadienyl)(ethylmethylamido)hafnium", "formula": "C13H18HfN", "spin": "doublet", "⟨S²⟩_in_ωB97M-V": 0.753, "starts_relaxed": {"by the learned potential": 32, "by DFT, until clearly higher": 2}, "in_PBE0-D3(BJ)": {"bonds_to_the_centre": [{"ligand": "Cp", "count": 2, "binds": "by 5 of its 5 possible donor atoms", "distances_Å": {"Hf–C": [2.456, 2.473, 2.498, 2.502, 2.506]}, "sum_of_those_bonds'_orders": 1.29, "ligand's_intrinsic_charge_e": -0.35}, {"ligand": "NEtMe", "count": 1, "distances_Å": {"Hf–N": 2.074}, "bond_order": 0.97, "relaxed_force_constant_N_per_m": 261, "ligand's_intrinsic_charge_e": -0.31}], "angles_degrees": {"Cp–Hf–Cp": [132], "Cp–Hf–N": [114]}, "centre's_charge_e": {"intrinsic": 1.0, "Bader": 1.86}, "centre's_intrinsic_spin_population": 0.93, "dipole_moment_D": 0.39, "highest_filled_level_eV": -3.9, "orbital_gap_eV": 2.96, "zero_point_energy_kJ_per_mol": 732.0, "entropy_at_298_K_J_per_mol_K": 532, "strongest_harmonic_infrared_bands_[cm⁻¹,km/mol]": [[790, 84], [810, 140], [1027, 97], [2958, 85], [2975, 137]], "atoms_Å": "Hf 0.000 0.000 0.000; C 2.374 -0.324 0.709; C 1.592 -0.239 1.877; C 1.042 1.068 1.951; C 1.532 1.792 0.839; C 2.326 0.930 0.060; H 2.917 -1.188 0.361; H 1.410 -1.036 2.580; H 0.435 1.459 2.752; H 1.298 2.820 0.607; H 2.826 1.182 -0.863; C -1.458 1.903 -0.705; C -2.239 0.733 -0.846; C -1.654 -0.064 -1.846; C -0.498 0.602 -2.329; C -0.406 1.835 -1.641; H -1.652 2.713 -0.020; H -3.123 0.500 -0.273; H -1.998 -1.034 -2.170; H 0.142 0.268 -3.131; H 0.364 2.577 -1.781; C -2.625 -2.586 1.823; C -2.001 -2.399 0.446; N -0.632 -1.917 0.474; C 0.239 -2.974 0.948; H -2.612 -1.643 2.374; H -2.093 -3.331 2.417; H -3.662 -2.919 1.731; H -2.044 -3.357 -0.097; H -2.623 -1.701 -0.113; H 1.288 -2.719 0.817; H 0.062 -3.900 0.383; H 0.088 -3.214 2.010"}}, {"species": "NEtMe", "name": "ethylmethylaminyl radical", "formula": "C3H8N", "smiles": "CC[N]C", "spin": "doublet", "⟨S²⟩_in_ωB97M-V": 0.754}], "run_times": ["search over shapes, conformers and spins, with the learned potential OrbMol-v2, 3 runs (12 to 45 atoms): 22 to 943 s each on 4 vCPUs (AMD EPYC, Intel Xeon).", "PBE0-D3(BJ) relaxations and vibrations, in the DFT code (45 atoms): 1,229 s on 32 vCPUs (Intel Xeon).", "single points in four functionals, with PBE0's charges and bond orders, in the DFT code (45 atoms): 288 s on 32 vCPUs (AMD EPYC).", "PBE0-D3(BJ) relaxations and vibrations, in the DFT code (33 atoms): 1,214 s on 16 vCPUs (AMD EPYC).", "single points in four functionals, with PBE0's charges and bond orders, in the DFT code (33 atoms): 531 s on 16 vCPUs (AMD EPYC).", "PBE0-D3(BJ) relaxations and vibrations, in the DFT code (12 atoms): 32 s on 4 vCPUs (AMD EPYC).", "single points in four functionals, with PBE0's charges and bond orders, in the DFT code (12 atoms): 47 s on 4 vCPUs (AMD EPYC).", "PBE0 single points without and with spin–orbit coupling, in the DFT code, 2 runs (33 to 45 atoms): 59 to 220 s each on 16 vCPUs (AMD EPYC).", "PBE0 single points without and with spin–orbit coupling, in the DFT code (12 atoms): 33 s on 4 vCPUs (AMD EPYC).", "PBE0-D3(BJ) single points of the two unrelaxed fragments, in the DFT code (33 atoms): 37 s on 16 vCPUs (AMD EPYC)."]}